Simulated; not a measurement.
{"formula": "C15H19CoO", "space_group": "P-1", "property": "spin–orbit splittings at the band edges", "method": {"name": "r²SCAN with spin–orbit coupling", "program": "dft", "known_error": "In our tests on 11 semiconductors with no atom heavier than tellurium, r²SCAN's split-off energies were typically 5% under the measured ones (in Carrier and Wei, arXiv:cond-mat/0403409), while its gaps are usually too narrow, and its spin splittings have had only one test against measurement (Sakano et al., arXiv:1205.3005)."}, "notes": ["The bands, and so the gap, were made self-consistent with spin–orbit coupling, with no atom moved.", "The crystal has an inversion, which with time reversal keeps every level twofold, so no band's spins are split.", "Coordinates of k are in the reciprocal axes of the conventional cell.", "The remaining notes are on the crystal's structure and ground state.", "In a crystal of molecules, the gap in r²SCAN+rVV10 was typically 35 to 45% narrower than by G₀W₀ in our tests."], "values": {"r²SCAN_gap_without_the_coupling_eV": 2.87, "r²SCAN_gap_with_the_coupling_eV": 2.86, "valence_top_at": "near k = (0.13, 0.25, 0.17)", "conduction_bottom_at": "zone-boundary point k = (−0.5, 0.5, 0.5)", "valence_spin_splitting_meV": 0, "valence_spin_splitting_coefficient_α_eV_Å": 0, "conduction_spin_splitting_meV": 0, "conduction_spin_splitting_coefficient_α_eV_Å": 0}, "structure": {"cell": {"a": 7.372, "b": 8.35, "c": 11.555, "alpha": 92.63, "beta": 104.01, "gamma": 113.34}, "sites": [["Co", "2i", 0.1777, 0.3182, 0.2189], ["H", "2i", 0.0138, 0.3872, 0.8197], ["H", "2i", 0.0074, 0.1015, 0.7287], ["H", "2i", 0.0888, 0.6303, 0.338], ["H", "2i", 0.088, 0.8036, 0.5152], ["H", "2i", 0.0915, 0.1147, 0.8875], ["H", "2i", 0.1433, 0.1808, 0.4802], ["H", "2i", 0.1379, 0.3904, 0.499], ["H", "2i", 0.1549, 0.65, 0.0231], ["H", "2i", 0.1811, 0.4518, 0.7272], ["H", "2i", 0.1695, 0.8655, 0.0482], ["H", "2i", 0.2691, 0.1626, 0.8015], ["H", "2i", 0.3104, 0.4356, 0.0137], ["H", "2i", 0.3156, 0.9545, 0.2504], ["H", "2i", 0.3783, 0.8336, 0.0184], ["H", "2i", 0.3714, 0.1606, 0.0975], ["H", "2i", 0.3911, 0.6758, 0.2057], ["H", "2i", 0.419, 0.9673, 0.7342], ["H", "2i", 0.4972, 0.4473, 0.5927], ["H", "2i", 0.5169, 0.0562, 0.6128], ["C", "2i", 0.0086, 0.7514, 0.6795], ["C", "2i", 0.0387, 0.4506, 0.7407], ["C", "2i", 0.0502, 0.6316, 0.7588], ["C", "2i", 0.0495, 0.2539, 0.4531], ["C", "2i", 0.0742, 0.8866, 0.7852], ["C", "2i", 0.1162, 0.7662, 0.8639], ["C", "2i", 0.1123, 0.0753, 0.8017], ["C", "2i", 0.2094, 0.7798, 0.9948], ["C", "2i", 0.3617, 0.4247, 0.1077], ["C", "2i", 0.3916, 0.2784, 0.1519], ["C", "2i", 0.4075, 0.5531, 0.2091], ["C", "2i", 0.4593, 0.3172, 0.2821], ["C", "2i", 0.4667, 0.488, 0.3164], ["C", "2i", 0.4681, 0.0215, 0.3152], ["C", "2i", 0.4955, 0.7958, 0.6334], ["O", "2i", 0.427, 0.7422, 0.5241]], "relaxed_in": "r²SCAN+rVV10", "starting_structure": "a measured one from the Crystallography Open Database"}, "ground_state": {"method": "r²SCAN+rVV10", "program": "dft", "energy_above_hull_meV_per_atom": 169, "magnetic_order": "none"}, "notes_on_the_results": {"notes": ["Without the coupling, neither edge is a threefold level that lies clear of the other bands, so no split-off energy is given.", "The remaining notes are on the crystal's structure and ground state.", "Its volume ends 5% smaller than in the measured structure from which it began. The calculation leaves out thermal and zero-point expansion."]}, "run_times": {"this_property": ["r²SCAN single point, 2 runs (72 atoms): 7 s (18 k-points) and 30 s (75 k-points) on 16 vCPUs.", "r²SCAN single point with band energies, 2 runs (72 atoms, 18 k-points): 22 s (bands at 46 k-points) and 59 s (bands at 96 k-points) on 16 vCPUs.", "r²SCAN+SOC single point with band energies (72 atoms, 18 k-points, with a search for the band edges over many further k-points): 21 s on 16 vCPUs (AMD EPYC).", "Together these used 37 vCPU-minutes."]}}